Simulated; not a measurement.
{"series": "Core levels after a step on hydroxylated α-Al₂O₃(0001), with 15.3 bridging OH per nm²: a precursor of Mo binds at O–H and loses Cl as HCl", "what_changes": "the rest of the precursor", "about": "These values are gathered from the members' own records, and the series may have further members that aren't given here. A pair of members is compared in the methods that have both. The methods disagree on it if two put it in opposite orders, each by more than any stated margin, and it's otherwise too close to tell if one is within that margin. Signs are counted likewise. A percentage is null where the mean size is within the margin. Agreement between methods doesn't show that they're right.", "quantities": [{"quantity": "Mo 3d5/2 binding energy from the clean face's vacuum level, in eV", "methods_and_checks": ["Plane-wave PAW DFT in VASP 6.6.1, as the difference of total energies with and without a core hole, corrected on a surface for the hole's periodic images. Each functional takes the same structure, which r²SCAN+rVV10 in our DFT code relaxed, mostly from a learned potential's proposal. Each element's binding energies are tied to one measured line, so the functionals' agreement on their size shows little, and it's their changes between members that test them. The runs have a frozen core, and on our test molecules r²SCAN's 2p shifts of Al, Si, P and S were on average 6 to 7% larger than all-electron PySCF's, by up to 0.6 eV, and some metals' were off by as large a share or more. A small shift whose initial- and final-state parts nearly cancel can be off by a larger one. A member with unlike atoms of an element gives the sort that its note names. Unless the quantity names an element, that atom can be of another element from one member to the next, as the one that binds comes first. Outside metals each face has its own zero, its vacuum level, so a change of binding energy between faces includes that of their potentials, and spectra wouldn't show it as it stands. Members can differ in their site and coverage, and their own records have the known errors."], "members": [{"member": "MoCl₅", "note": "3d5/2 of Mo in Cl4Mo, bonded to 4 Cl, and to O of the surface; its own record has a doubt; its sort is unchecked against measurements. Its energy was slow to settle, probably as electrons drifted into a level that the hole pulls down, so every functional's value may include some or all of that transfer. Its values, but for PBEsol's, are from a second start, which stops sooner, with less transfer of electrons, and where a transfer is real the first may be the better.", "HSE06": 236.68, "PBEsol": 235.47}, {"member": "MoOCl₄", "note": "3d5/2 of Mo in Cl3MoO, bonded to O and 3 Cl, and to 3 O of the surface; its own record has a doubt; its sort is unchecked against measurements. Its energy was slow to settle, probably as electrons drifted into a level that the hole pulls down, so every functional's value may include some or all of that transfer. Its values, but for PBEsol's, are from a second start, which stops sooner, with less transfer of electrons, and where a transfer is real the first may be the better.", "r²SCAN": 236.65, "HSE06": 237.39, "PBEsol": 236.1}]}, {"quantity": "Cl 2p3/2 binding energy from the clean face's vacuum level, in eV", "methods_and_checks": ["Plane-wave PAW DFT in VASP 6.6.1, as the difference of total energies with and without a core hole, corrected on a surface for the hole's periodic images. Each functional takes the same structure, which r²SCAN+rVV10 in our DFT code relaxed, mostly from a learned potential's proposal. Each element's binding energies are tied to one measured line, so the functionals' agreement on their size shows little, and it's their changes between members that test them. The runs have a frozen core, and on our test molecules r²SCAN's 2p shifts of Al, Si, P and S were on average 6 to 7% larger than all-electron PySCF's, by up to 0.6 eV, and some metals' were off by as large a share or more. A small shift whose initial- and final-state parts nearly cancel can be off by a larger one. A member with unlike atoms of an element gives the sort that its note names. Unless the quantity names an element, that atom can be of another element from one member to the next, as the one that binds comes first. Outside metals each face has its own zero, its vacuum level, so a change of binding energy between faces includes that of their potentials, and spectra wouldn't show it as it stands. Members can differ in their site and coverage, and their own records have the known errors."], "members": [{"member": "MoCl₅", "note": "2p3/2 of Cl in Cl4Mo, bonded to Mo; its sort is unchecked against measurements", "r²SCAN": 202.74, "HSE06": 202.77, "PBEsol": 202.77}, {"member": "MoOCl₄", "note": "2p3/2 of Cl in Cl3MoO, bonded to Mo; its sort is unchecked against measurements", "r²SCAN": 202.06, "HSE06": 202.1, "PBEsol": 202.13}], "agreement": {"margin": 0.1, "all methods": {"on_each_member's_sign": {"agree": 2, "disagree": 0}, "on_each_pair's_order": {"agree": 1, "disagree": 0}}, "HSE06 against r²SCAN": {"on_each_member's_sign": {"agree": 2, "disagree": 0}, "on_each_pair's_order": {"agree": 1, "disagree": 0}, "mean_difference": 0.035, "mean_absolute_difference_as_percent_of_the_mean_size": 0.0, "mean_absolute_difference_in_changes_between_members_as_percent_of_their_mean_size": 1.5}, "PBEsol against r²SCAN": {"on_each_member's_sign": {"agree": 2, "disagree": 0}, "on_each_pair's_order": {"agree": 1, "disagree": 0}, "mean_difference": 0.05, "mean_absolute_difference_as_percent_of_the_mean_size": 0.0, "mean_absolute_difference_in_changes_between_members_as_percent_of_their_mean_size": 5.9}}}, {"quantity": "shift from the substrate's own line, of a surface atom that the species has changed, in eV", "methods_and_checks": ["Plane-wave PAW DFT in VASP 6.6.1, as the difference of total energies with and without a core hole, corrected on a surface for the hole's periodic images. Each functional takes the same structure, which r²SCAN+rVV10 in our DFT code relaxed, mostly from a learned potential's proposal. Each element's binding energies are tied to one measured line, so the functionals' agreement on their size shows little, and it's their changes between members that test them. The runs have a frozen core, and on our test molecules r²SCAN's 2p shifts of Al, Si, P and S were on average 6 to 7% larger than all-electron PySCF's, by up to 0.6 eV, and some metals' were off by as large a share or more. A small shift whose initial- and final-state parts nearly cancel can be off by a larger one. A member with unlike atoms of an element gives the sort that its note names. Unless the quantity names an element, that atom can be of another element from one member to the next, as the one that binds comes first. Outside metals each face has its own zero, its vacuum level, so a change of binding energy between faces includes that of their potentials, and spectra wouldn't show it as it stands. Members can differ in their site and coverage, and their own records have the known errors."], "members": [{"member": "MoCl₅", "note": "1s of surface O bonded to Al, and to Mo of the species; its sort is unchecked against measurements", "r²SCAN": 1.8, "HSE06": 1.86, "PBEsol": 1.74}, {"member": "MoOCl₄", "note": "1s of surface O bonded to 2 Al, and to Mo of the species; its sort is unchecked against measurements", "r²SCAN": 0.46, "HSE06": 0.51, "PBEsol": 0.45}], "agreement": {"margin": 0.1, "all methods": {"on_each_member's_sign": {"agree": 2, "disagree": 0}, "on_each_pair's_order": {"agree": 1, "disagree": 0}}, "HSE06 against r²SCAN": {"on_each_member's_sign": {"agree": 2, "disagree": 0}, "on_each_pair's_order": {"agree": 1, "disagree": 0}, "mean_difference": 0.055, "mean_absolute_difference_as_percent_of_the_mean_size": 4.9, "mean_absolute_difference_in_changes_between_members_as_percent_of_their_mean_size": 0.7}, "PBEsol against r²SCAN": {"on_each_member's_sign": {"agree": 2, "disagree": 0}, "on_each_pair's_order": {"agree": 1, "disagree": 0}, "mean_difference": -0.035, "mean_absolute_difference_as_percent_of_the_mean_size": 3.1, "mean_absolute_difference_in_changes_between_members_as_percent_of_their_mean_size": 3.7}}}]}